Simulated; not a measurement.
{"formula": "Ag2CdO4", "space_group": "I4_1/amd", "property": "phonon spectrum", "method": {"name": "harmonic phonons by finite displacements in r²SCAN", "program": "The DFT code for the forces and phonopy 4.13 for the interpolation, with our own scripts for the force constants and sums", "known_error": "In our tests of r²SCAN on insulators without moments, the highest optical frequency at Γ, without any longitudinal shift, was typically 1.3% from the measured one (91 crystals) and the entropy at 298 K 1.2% (62), with nine in ten within about 6 and 4%, but one soft polar mode was 30% too low."}, "notes": ["The force constants are from frozen waves at 4 distinct wavevectors, on a superlattice that is at least 11 Å across.", "The LO–TO splitting is from Born charges and ε∞ found by perturbation theory with r²SCAN.", "The optical frequencies at Γ are without the shift of the longitudinal modes.", "The sums over the modes are given whether or not the crystal survives to each temperature, and leave out anharmonicity and thermal expansion.", "An instability between the calculated wavevectors could be missed, as could a weak one to a uniform strain.", "The Debye temperature is that of a Debye spectrum with the same mean frequency, and can lie far from the usual one, which rests on the sound waves.", "The dispersion's lines are in the reciprocal axes of the conventional cell, and run from Γ up to the wave that doubles the primitive cell. A point with * is interpolated, which is least sure for the lowest branches, and can make a real mode imaginary. At ζ = 0 the longitudinal modes have their shift for that direction.", "Wavevectors q are in the reciprocal axes of the conventional cell.", "The remaining notes are on the crystal's structure and ground state.", "The gap of an oxide of Zn, Cd, In or tetravalent Sn in r²SCAN is often half the real one."], "values": {"has_imaginary_modes": false, "highest_frequency_cm-1": 634, "optical_frequencies_at_gamma_cm-1": [38, 38, 86, 86, 92, 114, 114, 120, 133, 144, 144, 180, 191, 238, 240, 240, 267, 276, 279, 335, 335, 336, 367, 431, 432, 453, 453, 491, 504, 520, 520, 530, 530, 561, 576, 584, 590, 590, 606], "highest_longitudinal_frequency_at_gamma_cm-1": 630, "frequencies_at_zone_boundary_cm-1": {"q = (1/2, 0, 1/2)": [21, 47, 60, 60, 61, 68, 96, 116, 120, 124, 129, 131, 133, 144, 185, 186, 192, 248, 255, 268, 294, 297, 301, 311, 343, 350, 435, 467, 468, 492, 506, 513, 525, 528, 531, 550, 551, 558, 561, 584, 596, 633], "q = (0, 0, 1)": [31, 31, 33, 33, 78, 78, 81, 81, 124, 124, 127, 127, 136, 136, 186, 186, 239, 239, 255, 255, 276, 276, 338, 338, 373, 373, 431, 431, 454, 454, 498, 498, 518, 518, 531, 531, 567, 567, 590, 590, 600, 600], "q = (1/2, 1/2, 0)": [57, 57, 77, 77, 79, 79, 119, 119, 125, 125, 137, 137, 144, 144, 179, 179, 183, 183, 288, 288, 292, 292, 310, 310, 315, 315, 473, 473, 477, 477, 539, 539, 544, 544, 547, 547, 553, 553, 564, 564, 576, 576]}, "dispersion_cm-1": {"(ζ, 0, 0)": {"ζ = 0": [0, 0, 0, 38, 42, 86, 86, 92, 114, 117, 120, 133, 144, 152, 180, 191, 238, 240, 240, 267, 276, 279, 335, 335, 336, 367, 431, 432, 453, 453, 491, 504, 520, 520, 530, 561, 572, 576, 584, 590, 606, 630], "ζ = 1/2*": [21, 49, 60, 60, 60, 69, 95, 120, 120, 121, 129, 129, 134, 144, 185, 186, 192, 250, 252, 269, 294, 297, 304, 307, 344, 350, 435, 466, 468, 492, 506, 513, 525, 529, 530, 550, 551, 558, 561, 585, 594, 633], "ζ = 1": [31, 31, 33, 33, 78, 78, 81, 81, 124, 124, 127, 127, 136, 136, 186, 186, 239, 239, 255, 255, 276, 276, 338, 338, 373, 373, 431, 431, 454, 454, 498, 498, 518, 518, 531, 531, 567, 567, 590, 590, 600, 600]}, "(ζ, ζ, 0)": {"ζ = 0": [0, 0, 0, 38, 42, 86, 86, 92, 114, 117, 120, 133, 144, 152, 180, 191, 238, 240, 240, 267, 276, 279, 335, 335, 336, 367, 431, 432, 453, 453, 491, 504, 520, 520, 530, 561, 572, 576, 584, 590, 606, 630], "ζ = 1/4*": [32, 48, 64, 65, 73, 83, 95, 98, 124, 125, 129, 133, 134, 143, 158, 169, 240, 248, 261, 263, 271, 275, 321, 324, 332, 348, 447, 450, 472, 493, 501, 501, 533, 536, 538, 550, 555, 572, 572, 582, 587, 620], "ζ = 1/2": [57, 57, 77, 77, 79, 79, 119, 119, 125, 125, 137, 137, 144, 144, 179, 179, 183, 183, 288, 288, 292, 292, 310, 310, 315, 315, 473, 473, 477, 477, 539, 539, 544, 544, 547, 547, 553, 553, 564, 564, 576, 576]}, "(0, 0, ζ)": {"ζ = 0": [0, 0, 0, 38, 38, 86, 86, 92, 114, 114, 120, 134, 144, 144, 180, 191, 238, 240, 240, 275, 276, 279, 335, 335, 367, 375, 431, 432, 453, 453, 491, 504, 520, 520, 530, 530, 561, 576, 590, 590, 590, 606], "ζ = 1/2*": [18, 18, 37, 37, 46, 82, 82, 95, 119, 119, 119, 131, 141, 141, 182, 190, 239, 239, 242, 272, 275, 276, 336, 336, 369, 376, 431, 431, 454, 454, 493, 502, 519, 519, 530, 530, 562, 573, 590, 590, 593, 605], "ζ = 1": [31, 31, 33, 33, 78, 78, 81, 81, 124, 124, 127, 127, 136, 136, 186, 186, 239, 239, 255, 255, 276, 276, 338, 338, 373, 373, 431, 431, 454, 454, 498, 498, 518, 518, 531, 531, 567, 567, 590, 590, 600, 600]}}, "density_of_states": {"bin_width_cm-1": 40, "percent_of_modes": [2, 11, 7, 14, 4, 2, 9, 6, 6, 0, 2, 6, 6, 13, 9, 2]}, "mean_frequency_cm-1": 311, "mean_frequency_by_element_cm-1": {"Ag": 194, "Cd": 114, "O": 418}, "debye_temperature_of_the_mean_frequency_K": 596, "widest_gap_cm-1": 55, "branch_groups": [{"branches": 26, "range_cm-1": [0, 376], "kinetic_energy_percent": {"Ag": 40, "O": 37, "Cd": 23}}, {"branches": 16, "range_cm-1": [431, 634], "kinetic_energy_percent": {"O": 90}}], "zero_point_energy_meV_per_atom": 57.8, "vibrational_free_energy_meV_per_atom": {"50 K": 57, "100 K": 54, "200 K": 41, "298 K": 20, "600 K": -82, "1000 K": -275}, "vibrational_entropy_J_per_K_mol_atoms": {"50 K": 3.0, "100 K": 8.1, "200 K": 17.1, "298 K": 24.4, "600 K": 39.8, "1000 K": 52.0}, "isochoric_heat_capacity_J_per_K_mol_atoms": {"50 K": 5.0, "100 K": 9.8, "200 K": 16.4, "298 K": 20.0, "600 K": 23.5, "1000 K": 24.4}, "isochoric_specific_heat_at_298_K_J_per_g_K": 0.357, "mean_on_site_force_constant_N_per_m": {"Ag": 386, "Cd": 127, "O": 187}, "rms_displacement_along_one_axis_at_298_K_Å": {"Ag": 0.101, "Cd": 0.116, "O": 0.116}, "rms_displacement_along_one_axis_at_0_K_Å": {"Ag": 0.037, "Cd": 0.043, "O": 0.059}, "rms_displacement_by_axis_at_298_K_Å": {"Ag": {"c": 0.104, "perpendicular to c": 0.099}, "Cd": {"c": 0.107, "perpendicular to c": 0.121}, "O": {"c": 0.127, "perpendicular to c": 0.109}}}, "structure": {"origin_choice": 2, "cell": {"a": 5.91, "c": 11.531}, "sites": [["Ag", "8c", 0, 0, 0], ["Cd", "4b", 0, 0.25, 0.375], ["O", "16h", 0, 0.02, 0.7554]], "relaxed_in": "r²SCAN", "starting_structure": "a calculated one from the Materials Project"}, "ground_state": {"method": "r²SCAN", "program": "dft", "energy_above_hull_meV_per_atom": 117, "magnetic_order": "none"}, "notes_on_the_results": {"notes": ["The zone's boundary is listed only where a wave doubles the cell. The softest mode there has 77% of its kinetic energy on Ag and 23% on O, and moves the atoms mostly perpendicular to c.", "The remaining notes are on the crystal's structure and ground state.", "The crystal lies 117 meV per atom above another structure of this formula, one built by analogy with a form of Cu₂CdO₄, in space group I4_1/a."]}, "run_times": {"this_property": ["r²SCAN single point, 35 runs: from 14 s (14 atoms, 256 k-points) to 4.3 min (28 atoms, 128 k-points) on 4 vCPUs, summing to 70 min.", "r²SCAN DFPT permittivity and Born charges with their ground state (14 atoms, 147 k-points, further k-points of its own for the field's response): 63 s on 4 vCPUs (Intel Xeon 6975P-C).", "phonopy, phonon spectrum and thermal properties from given force constants (14 atoms): 10 s on 4 vCPUs (Intel Xeon).", "phonopy, phonon density of states from given force constants (14 atoms): 3 s on 4 vCPUs (AMD EPYC).", "phonopy, phonon dispersion from given force constants (14 atoms): 2 s on 4 vCPUs (Intel Xeon).", "Together these used 4.7 vCPU-hours."]}}